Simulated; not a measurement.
{"series": "Crystals in Fd-3m with 8 Ni, 4 Si and 12 X in the primitive cell: Hall coefficients", "what_changes": "the element X, and at times its site or the structure's type", "about": "These values are gathered from the members' own records, and the series may have further members that aren't given here. A pair of members is compared in the methods that have both. The methods disagree on it if two put it in opposite orders, each by more than any stated margin, and it's otherwise too close to tell if one is within that margin. Signs are counted likewise. A percentage is null where the mean size is within the margin. Agreement between methods doesn't show that they're right.", "quantities": [{"quantity": "the mean weak-field Hall coefficient at 295 K, for equal mean free paths, in 1e-10 m³/C", "methods_and_checks": ["Plane-wave PAW DFT, on perfect crystals at zero pressure, some of which may really be disordered, or stable only at another pressure or temperature. The main method is r²SCAN. Every method takes the main one's 0 K lattice. The transport is semiclassical, and the scattering isn't calculated: all states are assumed to have equal paths. The mean is a third of the Hall tensor's trace, and is negative for electrons. Our Hall coefficients missed their lab check, which was fixed beforehand for equal paths. In 15 nonmagnetic compounds at room temperature, two of them silicides and none an aluminide, the main method's differed from the measured ones by a median 59%, with one sign wrong, and 5 of 14 elements' signs were wrong too. For equal times the compounds' differed by 57%, with no sign wrong. With the phonons' own scattering they differed by 39%, with no sign wrong, in the 14 that gave a value. Most of the measurements are of films or were read off figures, and three doubtful ones were left out. Other studies of three of our worst misses, which we looked for only afterwards, differ from those used by up to tenfold and lie nearer to ours, so these figures may overstate our errors up to twofold."], "members": [{"member": "Ni2Zn3Si (Fd-3m)", "note": "In HSE06 the program warned of a possible lower state, with a gap or unpaired spins, though true metals can get that warning too. None was searched for.", "r²SCAN": 2.17, "PBEsol": 2.18, "LAK": 2.18, "HSE06": 1.9}, {"member": "Nb3Ni2Si (Fd-3m)", "note": "In HSE06 the program warned of a possible lower state, with a gap or unpaired spins, though true metals can get that warning too. None was searched for. At 0 K, finer settings move r²SCAN's Hall tensor for equal paths by over 5% of its largest component. In r²SCAN and r²SCAN with spin–orbit coupling the Hall tensor's terms change sharply with energy, which our row of energies may not resolve, so at 295 K it may be 10% off or more. ", "r²SCAN": -5.84, "PBEsol": -5.52, "LAK": -6.33, "HSE06": -5.88, "r²SCAN with spin–orbit coupling": -6.45}, {"member": "Ta3Ni2Si (Fd-3m)", "note": "In HSE06 the program warned of a possible lower state, with a gap or unpaired spins, though true metals can get that warning too. None was searched for. The mean Hall coefficient's sign depends on the scattering: r²SCAN's for equal paths is the opposite of that for equal times, and so may be wrong. In r²SCAN the Hall tensor's terms change sharply with energy, which our row of energies may not resolve, so at 295 K it may be 10% off or more.", "r²SCAN": -6.44, "PBEsol": -6.32, "LAK": -6.96, "HSE06": -5.64, "r²SCAN with spin–orbit coupling": -4.86}], "agreement": {"margin": 0.05, "all methods": {"on_each_member's_sign": {"agree": 3, "disagree": 0}, "on_each_pair's_order": {"agree": 2, "disagree": 1}}, "PBEsol against r²SCAN": {"on_each_member's_sign": {"agree": 3, "disagree": 0}, "on_each_pair's_order": {"agree": 3, "disagree": 0}, "mean_difference": 0.15, "mean_absolute_difference_as_percent_of_the_mean_size": 3.1, "mean_absolute_difference_in_changes_between_members_as_percent_of_their_mean_size": 3.6}, "LAK against r²SCAN": {"on_each_member's_sign": {"agree": 3, "disagree": 0}, "on_each_pair's_order": {"agree": 3, "disagree": 0}, "mean_difference": -0.333, "mean_absolute_difference_as_percent_of_the_mean_size": 7.1, "mean_absolute_difference_in_changes_between_members_as_percent_of_their_mean_size": 6.2}, "HSE06 against r²SCAN": {"on_each_member's_sign": {"agree": 3, "disagree": 0}, "on_each_pair's_order": {"agree": 2, "disagree": 1}, "mean_difference": 0.163, "mean_absolute_difference_as_percent_of_the_mean_size": 7.7, "mean_absolute_difference_in_changes_between_members_as_percent_of_their_mean_size": 12.4}, "r²SCAN with spin–orbit coupling against r²SCAN": {"on_each_member's_sign": {"agree": 2, "disagree": 0}, "on_each_pair's_order": {"agree": 0, "disagree": 1}, "mean_difference": 0.485, "mean_absolute_difference_as_percent_of_the_mean_size": 17.8, "mean_absolute_difference_in_changes_between_members_as_percent_of_their_mean_size": 365.0}}}, {"quantity": "the mean weak-field Hall coefficient at 295 K, for equal relaxation times, in 1e-10 m³/C", "methods_and_checks": ["Plane-wave PAW DFT, on perfect crystals at zero pressure, some of which may really be disordered, or stable only at another pressure or temperature. The main method is r²SCAN. Every method takes the main one's 0 K lattice. The transport is semiclassical, and the scattering isn't calculated: all states are assumed to have equal times. The mean is a third of the Hall tensor's trace, and is negative for electrons. Our Hall coefficients missed their lab check, which was fixed beforehand for equal paths. In 15 nonmagnetic compounds at room temperature, two of them silicides and none an aluminide, the main method's differed from the measured ones by a median 59%, with one sign wrong, and 5 of 14 elements' signs were wrong too. For equal times the compounds' differed by 57%, with no sign wrong. With the phonons' own scattering they differed by 39%, with no sign wrong, in the 14 that gave a value. Most of the measurements are of films or were read off figures, and three doubtful ones were left out. Other studies of three of our worst misses, which we looked for only afterwards, differ from those used by up to tenfold and lie nearer to ours, so these figures may overstate our errors up to twofold."], "members": [{"member": "Ni2Zn3Si (Fd-3m)", "note": "In HSE06 the program warned of a possible lower state, with a gap or unpaired spins, though true metals can get that warning too. None was searched for.", "r²SCAN": 1.64, "PBEsol": 1.77, "LAK": 1.54, "HSE06": 1.22}, {"member": "Nb3Ni2Si (Fd-3m)", "note": "In HSE06 the program warned of a possible lower state, with a gap or unpaired spins, though true metals can get that warning too. None was searched for. At 0 K, finer settings move r²SCAN's Hall tensor for equal paths by over 5% of its largest component. In r²SCAN and r²SCAN with spin–orbit coupling the Hall tensor's terms change sharply with energy, which our row of energies may not resolve, so at 295 K it may be 10% off or more. ", "r²SCAN": -1.11, "PBEsol": -1.45, "LAK": -0.827, "HSE06": 1.8, "r²SCAN with spin–orbit coupling": -1.85}, {"member": "Ta3Ni2Si (Fd-3m)", "note": "In HSE06 the program warned of a possible lower state, with a gap or unpaired spins, though true metals can get that warning too. None was searched for. The mean Hall coefficient's sign depends on the scattering: r²SCAN's for equal paths is the opposite of that for equal times, and so may be wrong. In r²SCAN the Hall tensor's terms change sharply with energy, which our row of energies may not resolve, so at 295 K it may be 10% off or more.", "r²SCAN": 1.38, "PBEsol": 0.681, "LAK": 2.57, "HSE06": 8.56, "r²SCAN with spin–orbit coupling": 7.45}], "agreement": {"margin": 0.05, "all methods": {"on_each_member's_sign": {"agree": 2, "disagree": 1}, "on_each_pair's_order": {"agree": 1, "disagree": 2}}, "PBEsol against r²SCAN": {"on_each_member's_sign": {"agree": 3, "disagree": 0}, "on_each_pair's_order": {"agree": 3, "disagree": 0}, "mean_difference": -0.303, "mean_absolute_difference_as_percent_of_the_mean_size": 28.3, "mean_absolute_difference_in_changes_between_members_as_percent_of_their_mean_size": 30.1}, "LAK against r²SCAN": {"on_each_member's_sign": {"agree": 3, "disagree": 0}, "on_each_pair's_order": {"agree": 2, "disagree": 1}, "mean_difference": 0.458, "mean_absolute_difference_as_percent_of_the_mean_size": 38.1, "mean_absolute_difference_in_changes_between_members_as_percent_of_their_mean_size": 46.9}, "HSE06 against r²SCAN": {"on_each_member's_sign": {"agree": 2, "disagree": 1}, "on_each_pair's_order": {"agree": 1, "disagree": 2}, "mean_difference": 3.22, "mean_absolute_difference_as_percent_of_the_mean_size": 254.5, "mean_absolute_difference_in_changes_between_members_as_percent_of_their_mean_size": 276.4}, "r²SCAN with spin–orbit coupling against r²SCAN": {"on_each_member's_sign": {"agree": 2, "disagree": 0}, "on_each_pair's_order": {"agree": 1, "disagree": 0}, "mean_difference": 2.67, "mean_absolute_difference_as_percent_of_the_mean_size": 273.5, "mean_absolute_difference_in_changes_between_members_as_percent_of_their_mean_size": 273.5}}}, {"quantity": "the transverse magnetoresistance at 295 K, in 10 T and for a path of 10 nm, in %", "methods_and_checks": ["Plane-wave PAW DFT, on perfect crystals at zero pressure, some of which may really be disordered, or stable only at another pressure or temperature. The main method is r²SCAN. Every method takes the main one's 0 K lattice. The transport is semiclassical, and the scattering isn't calculated: all states are assumed to have equal paths. It's a mean over three axes at right angles, and has no lab check."], "members": [{"member": "Ni2Zn3Si (Fd-3m)", "note": "In HSE06 the program warned of a possible lower state, with a gap or unpaired spins, though true metals can get that warning too. None was searched for.", "r²SCAN": 3.6, "PBEsol": 3.8, "LAK": 3.4, "HSE06": 3.5}, {"member": "Nb3Ni2Si (Fd-3m)", "note": "In HSE06 the program warned of a possible lower state, with a gap or unpaired spins, though true metals can get that warning too. None was searched for.", "r²SCAN": 6.2, "PBEsol": 7.0, "LAK": 5.8, "HSE06": 5.3, "r²SCAN with spin–orbit coupling": 5.3}, {"member": "Ta3Ni2Si (Fd-3m)", "note": "In HSE06 the program warned of a possible lower state, with a gap or unpaired spins, though true metals can get that warning too. None was searched for.", "r²SCAN": 6.7, "PBEsol": 7.0, "LAK": 6.4, "HSE06": 5.8, "r²SCAN with spin–orbit coupling": 5.0}], "agreement": {"margin": 0.01, "all methods": {"on_each_member's_sign": {"agree": 3, "disagree": 0}, "on_each_pair's_order": {"agree": 2, "disagree": 1}}, "PBEsol against r²SCAN": {"on_each_member's_sign": {"agree": 3, "disagree": 0}, "on_each_pair's_order": {"agree": 2, "disagree": 0, "too_close_to_tell": 1}, "mean_difference": 0.433, "mean_absolute_difference_as_percent_of_the_mean_size": 7.9, "mean_absolute_difference_in_changes_between_members_as_percent_of_their_mean_size": 19.4}, "LAK against r²SCAN": {"on_each_member's_sign": {"agree": 3, "disagree": 0}, "on_each_pair's_order": {"agree": 3, "disagree": 0}, "mean_difference": -0.3, "mean_absolute_difference_as_percent_of_the_mean_size": 5.5, "mean_absolute_difference_in_changes_between_members_as_percent_of_their_mean_size": 6.5}, "HSE06 against r²SCAN": {"on_each_member's_sign": {"agree": 3, "disagree": 0}, "on_each_pair's_order": {"agree": 3, "disagree": 0}, "mean_difference": -0.633, "mean_absolute_difference_as_percent_of_the_mean_size": 11.5, "mean_absolute_difference_in_changes_between_members_as_percent_of_their_mean_size": 25.8}, "r²SCAN with spin–orbit coupling against r²SCAN": {"on_each_member's_sign": {"agree": 2, "disagree": 0}, "on_each_pair's_order": {"agree": 0, "disagree": 1}, "mean_difference": -1.3, "mean_absolute_difference_as_percent_of_the_mean_size": 20.2, "mean_absolute_difference_in_changes_between_members_as_percent_of_their_mean_size": 160.0}}}]}